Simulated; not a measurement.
{"formula": "Ti4CuZnN2", "space_group": "P-6m2", "property": "orbital make-up of the electronic states", "method": {"name": "r²SCAN, with Löwdin's projections of the states", "program": "our DFT code", "known_error": "In our tests on 61 crystals, our DFT code and VASP agreed within 0.05 eV on a centre and 1 point on a share nine times in ten, but another choice of orbitals often changes a share by 10 to 60% of itself, and typically moves a centre by 0.1 eV, or by 0.3 for an early metal's d and 0.7 for a metal's p."}, "notes": ["Our DFT code projects the states on free atoms' orbitals, made orthogonal by Löwdin's method, and our own script averages over energy, so counts and shares are approximate.", "A shell's centre is the mean energy of the middle 80% of its filled states, over all its element's atoms, and its marks are the means around their 10% and 90% points. Its count includes its share of the bonds, so a formally empty shell has one too.", "What a shell has below the lowest energy that is counted, as in the 2s bands of N, O and F, is left out, so its count can be short.", "In our tests against measurement (in arXiv:1505.05245 and arXiv:2007.11150), r²SCAN put the d states of Zn and Cd 1.6 to 3.2 eV too high.", "Energies are from the Fermi level, and states are counted down to −12 eV, or −17 for Zn 3d. A shell may have gaps between its marks, so its centre is a mean and needn't be a level. Weight in a distant band can pull a mark far out, and the centre too.", "Densities of states are of both spins, and are converged to about 5%, except beside narrow peaks and in dips. Those at the Fermi level are averaged over about 0.1 eV, so beside a steep edge they take in its tail.", "The rest of the states lies in shells that aren't named, such as most elements' outer s, or in no orbital, as between the atoms. Most metals' empty p shells aren't projected on, so their neighbours' counts and shares take in part of that weight."], "structure": {"cell": {"a": 2.981, "c": 13.209}, "sites": [["Ti", "2g", 0, 0, 0.3325], ["Ti", "2h", "1/3", "2/3", 0.1591], ["Cu", "1a", 0, 0, 0], ["Zn", "1d", "1/3", "2/3", 0.5], ["N", "2i", "2/3", "1/3", 0.2466]], "relaxed_in": "r²SCAN", "starting_structure": "a calculated one from the Open Quantum Materials Database"}, "values": {"filled_shells": {"Ti 3d": {"electrons_per_atom": 2.8, "centre_eV": -2.35, "lower_mark_eV": -6.0, "upper_mark_eV": -0.3}, "Cu 3d": {"electrons_per_atom": 9.7, "centre_eV": -3.02, "lower_mark_eV": -3.5, "upper_mark_eV": -2.2}, "Zn 3d": {"electrons_per_atom": 9.9, "centre_eV": -6.97, "lower_mark_eV": -7.3, "upper_mark_eV": -6.7}, "N 2p": {"electrons_per_atom": 4.1, "centre_eV": -5.57, "lower_mark_eV": -6.7, "upper_mark_eV": -4.4}}, "states_at_the_fermi_level_per_eV_per_atom": 0.49, "mean_states_per_eV_per_atom_in_ranges_from_the_fermi_level": {"−1.5 to 0 eV": 0.67, "−0.3 to 0 eV": 0.61, "0 to 0.3 eV": 0.63, "0 to 1.5 eV": 0.59}, "shares_at_the_fermi_level_percent": {"Ti 3d": 77, "Cu 3d": 4, "N 2p": 3, "Zn 3d": 1, "the rest": 16}, "states_at_the_fermi_level_per_eV_per_atom_of_its_element": {"Ti 3d": 0.75, "Cu 3d": 0.17, "Zn 3d": 0.022, "N 2p": 0.054}}, "ground_state": {"method": "r²SCAN", "program": "our DFT code", "energy_above_hull_meV_per_atom": 79, "magnetic_order": "none"}, "notes_on_the_results": {"notes": ["Within 1.5 eV of the Fermi level the density of states, per eV and atom and averaged over about 0.1 eV, is highest (0.83) at the upper end of that range. Within 1.5 eV of the Fermi level it is lowest (0.37) at +0.80 eV."]}, "run_times": {"this_property": ["Our DFT code, r²SCAN single point with density of states (8 atoms, 588 k-points, 3,125-point k-mesh for the density of states): 45 s on 4 vCPUs (AMD EPYC)."]}}